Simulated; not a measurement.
{"material": "amorphous Hf₀.₇Sn₀.₃O₂ on Si", "family": "amorphous insulators on silicon, germanium and other cubic channels", "design": {"channel": "Si", "host": "Hf", "guest": "Sn", "share": 0.3, "nitrogen": 0}, "what": "one periodic stack of amorphous Hf₀.₇Sn₀.₃O₂ and Si(001), with two interfaces", "formula": "Hf26Sn11O90Si88", "method": "A stack is periodic, with two abrupt interfaces on Si(001), and has no native oxide, interlayer, hydrogen or fixed charge. The insulator has just enough extra anions to take the electrons of the faces' cut bonds. The insulator was melted and quenched between the faces by the learned potential PET-MAD, with every mass set to 25 u, under restraints that keep the channel whole, its back bonds free of anions, the anions apart and the film unpolarised. Then r²SCAN relaxed it for up to about eight steps at one k-point, with the channel's inner planes held, and lined up the two sides by the potentials at their atoms. The insulator's edges are medians over 6 cells of the glass alone, which PET-MAD quenched and r²SCAN relaxed. They are from PBE0 with 1/ε∞ of exact exchange, in one snapshot of PET-MAD's zero-point and 300 K vibrations. The channel's edges are HSE06's at r²SCAN's lattice, with the valence edge raised as spin–orbit coupling raises r²SCAN's. The code is our DFT code, but for the channel's lattice and spin–orbit shift and the glass's ε∞, which are VASP's.", "check_against_measurements": {"summary": "This method failed its check, against internal photoemission from one group on 12 channels and photoemission from seven groups on silicon. Between channels, a change in the insulator's conduction edge over the channel's valence edge was 0.68 eV off (root mean square), where 0.5 was allowed and predicting no change gives 0.70. A change of insulator was 0.69 eV off for electrons, against 0.64, and 0.87 for holes, against 0.92. Without silica, both were about twice as far off as predicting no change. Against internal photoemission, the conduction edges of insulators other than silica lay 0.5 eV too low on silicon, on average, and 0.5 eV too high on germanium. Barriers for holes were 0.7 eV too high on average, and Al₂O₃'s and HfO₂'s on silicon 0.9 to 2.3 eV too high. Nine of the alloy channels weren't compared, SiGe among them. The channel's gap, which the barrier for electrons subtracts, is unchecked, as are the density, the permittivity and the bonds.", "properties": {}}, "caveats": ["The potential feels no long-range field, and it sets where the ions near the interface end up, and so the interface's dipole. Melting eight pairs again in r²SCAN moved their mean barriers by up to 0.7 eV, and the standard errors leave that out.", "A stack has a gap if r²SCAN gives it over 0.3 eV at its one k-point. The others are averaged in, and the mean is unsound if they are the majority.", "By our own rule, a cell is partly crystallised if its cations' strongest Bragg peak is over half a perfect crystal's. Glassy ones have 0.15 to 0.4 of it, and some lie between.", "The hybrid's gaps of these glasses can miss those of real films by about 2 eV either way. Silica's is 9.9 eV against a measured 8.9 (Afanas'ev and Stesmans, 2000)."], "against_photoemission": "This very pair wasn't compared. In the check's HfO₂ on Si, the insulator's conduction edge over the channel's valence edge is 0.65 eV below the median of 3 series of measurements (whose values span 0.1 eV), and the barrier for holes is 1.12 eV above the median of 6 series of measurements (whose values span 0.6 eV). In the check's Hf₀.₇Si₀.₃O₂ on Si, the insulator's conduction edge over the channel's valence edge is 0.37 eV below the median of 2 series of measurements (whose values span 0.5 eV), and the barrier for holes is 1.20 eV above the median of 2 series of measurements (whose values span 0.6 eV). In the check's Hf₀.₉Si₀.₁O₂ on Si, the insulator's conduction edge over the channel's valence edge is 0.25 eV below one group's measured value, and the barrier for holes is 0.63 eV above one group's measured value. This design may miss by another amount.", "this_stack": {"electron_barrier_ev": 0.283, "hole_barrier_ev": 3.57, "r2scan_gap_at_one_k_point_ev": 0.536}, "mean_of_all_stacks": {"electron_barrier_ev": 1.058, "hole_barrier_ev": 2.794, "percent_with_a_gap": 60.0}, "partly_crystallised": false, "strongest_bragg_peak_of_the_cations": 0.308, "mean_atom_of_the_channel_faces": {"bonds_to_insulator_anions": 2.188, "bonds_to_insulator_cations": 0.062, "bonds_along_the_face": 0.0, "share_with_under_four_bonds": 0.0}, "largest_force_left_ev_angstrom": 0.139, "quench_ps": 14.1, "structure_from_learned_potential": {"lattice_angstrom": [[10.88, 0.0, 0.0], [0.0, 10.88, 0.0], [0.0, 0.0, 30.652]], "sites_fractional": [["Si", 0.9941, 0.0024, 0.4334], ["Si", 0.2822, 0.3087, 0.451], ["Si", 0.961, 0.4663, 0.4402], ["Si", 0.2624, 0.8042, 0.4617], ["Si", 0.4762, 0.9799, 0.4484], ["Si", 0.749, 0.2652, 0.4401], ["Si", 0.4971, 0.5071, 0.4326], ["Si", 0.7233, 0.6892, 0.4532], ["Si", 0.1258, 0.3765, 0.4012], ["Si", 0.37, 0.1332, 0.4063], ["Si", 0.1355, 0.8677, 0.3989], ["Si", 0.3706, 0.6325, 0.3931], ["Si", 0.6214, 0.3751, 0.3928], ["Si", 0.8629, 0.1284, 0.3953], ["Si", 0.6338, 0.8693, 0.4088], ["Si", 0.8639, 0.6174, 0.3983], ["Si", 0.0023, 0.2498, 0.3553], ["Si", 0.2532, 0.0042, 0.3567], ["Si", 0.9989, 0.7462, 0.3568], ["Si", 0.2449, 0.5006, 0.3543], ["Si", 0.4935, 0.2431, 0.3552], ["Si", 0.7441, 0.992, 0.3561], ["Si", 0.5068, 0.7583, 0.3561], ["Si", 0.748, 0.4991, 0.3516], ["Si", 0.125, 0.125, 0.3106], ["Si", 0.375, 0.375, 0.3106], ["Si", 0.125, 0.625, 0.3106], ["Si", 0.375, 0.875, 0.3106], ["Si", 0.625, 0.125, 0.3106], ["Si", 0.875, 0.375, 0.3106], ["Si", 0.625, 0.625, 0.3106], ["Si", 0.875, 0.875, 0.3106], ["Si", 0.0, 0.0, 0.2662], ["Si", 0.25, 0.25, 0.2662], ["Si", 0.0, 0.5, 0.2662], ["Si", 0.25, 0.75, 0.2662], ["Si", 0.5, 0.0, 0.2662], ["Si", 0.75, 0.25, 0.2662], ["Si", 0.5, 0.5, 0.2662], ["Si", 0.75, 0.75, 0.2662], ["Si", 0.125, 0.375, 0.2218], ["Si", 0.375, 0.125, 0.2218], ["Si", 0.125, 0.875, 0.2218], ["Si", 0.375, 0.625, 0.2218], ["Si", 0.625, 0.375, 0.2218], ["Si", 0.875, 0.125, 0.2218], ["Si", 0.625, 0.875, 0.2218], ["Si", 0.875, 0.625, 0.2218], ["Si", 0.0, 0.25, 0.1775], ["Si", 0.25, 0.0, 0.1775], ["Si", 0.0, 0.75, 0.1775], ["Si", 0.25, 0.5, 0.1775], ["Si", 0.5, 0.25, 0.1775], ["Si", 0.75, 0.0, 0.1775], ["Si", 0.5, 0.75, 0.1775], ["Si", 0.75, 0.5, 0.1775], ["Si", 0.125, 0.125, 0.1331], ["Si", 0.375, 0.375, 0.1331], ["Si", 0.125, 0.625, 0.1331], ["Si", 0.375, 0.875, 0.1331], ["Si", 0.625, 0.125, 0.1331], ["Si", 0.875, 0.375, 0.1331], ["Si", 0.625, 0.625, 0.1331], ["Si", 0.875, 0.875, 0.1331], ["Si", 0.0003, 0.9991, 0.0867], ["Si", 0.2512, 0.247, 0.0869], ["Si", 0.0018, 0.4986, 0.0887], ["Si", 0.2471, 0.7485, 0.0887], ["Si", 0.5002, 0.0076, 0.0858], ["Si", 0.7557, 0.2458, 0.0878], ["Si", 0.501, 0.5038, 0.0898], ["Si", 0.7451, 0.7505, 0.0885], ["Si", 0.1313, 0.3793, 0.0437], ["Si", 0.3724, 0.1284, 0.0375], ["Si", 0.1165, 0.8623, 0.0426], ["Si", 0.3796, 0.629, 0.0461], ["Si", 0.6649, 0.4142, 0.0529], ["Si", 0.8792, 0.1253, 0.04], ["Si", 0.6289, 0.88, 0.0429], ["Si", 0.8302, 0.5806, 0.0524], ["Si", 0.9873, 0.2775, 0.9988], ["Si", 0.2637, 0.9699, 0.9997], ["Si", 0.004, 0.7916, 0.9802], ["Si", 0.2855, 0.4841, 0.0016], ["Si", 0.4255, 0.2512, 0.9723], ["Si", 0.7732, 0.9776, 0.9956], ["Si", 0.48, 0.774, 0.0022], ["Si", 0.7677, 0.4699, 0.9904], ["Sn", 0.0499, 0.9547, 0.6096], ["O", 0.8319, 0.3808, 0.7445], ["O", 0.373, 0.7527, 0.8756], ["O", 0.4001, 0.407, 0.455], ["O", 0.4006, 0.8478, 0.4473], ["O", 0.939, 0.9219, 0.8104], ["O", 0.3082, 0.8811, 0.7184], ["O", 0.53, 0.1923, 0.8526], ["O", 0.0413, 0.7985, 0.7382], ["O", 0.7438, 0.2502, 0.6775], ["O", 0.0221, 0.3048, 0.8015], ["O", 0.8317, 0.522, 0.5731], ["Hf", 0.3602, 0.2551, 0.8363], ["O", 0.5405, 0.8689, 0.689], ["O", 0.009, 0.2611, 0.7109], ["Hf", 0.6533, 0.3861, 0.7194], ["Sn", 0.5343, 0.6325, 0.5661], ["Hf", 0.1169, 0.6385, 0.9195], ["O", 0.71, 0.0298, 0.6354], ["Hf", 0.335, 0.9239, 0.8479], ["O", 0.0684, 0.084, 0.4698], ["O", 0.9243, 0.0233, 0.7229], ["O", 0.4516, 0.976, 0.8008], ["O", 0.9645, 0.6714, 0.6243], ["O", 0.5697, 0.754, 0.7975], ["Hf", 0.565, 0.187, 0.5347], ["O", 0.6342, 0.2335, 0.7566], ["Hf", 0.6334, 0.6698, 0.6877], ["O", 0.3695, 0.1967, 0.7766], ["O", 0.0563, 0.2376, 0.955], ["O", 0.9359, 0.8961, 0.4661], ["O", 0.9916, 0.5325, 0.6924], ["Hf", 0.0761, 0.4336, 0.8473], ["Hf", 0.2689, 0.3815, 0.5568], ["O", 0.5638, 0.2187, 0.954], ["O", 0.2501, 0.6742, 0.4855], ["Hf", 0.3634, 0.7665, 0.6624], ["O", 0.9983, 0.5344, 0.4841], ["O", 0.7779, 0.771, 0.6991], ["O", 0.2179, 0.3059, 0.6131], ["Hf", 0.08, 0.6953, 0.6744], ["O", 0.2263, 0.5505, 0.9595], ["O", 0.0265, 0.1026, 0.8743], ["O", 0.373, 0.871, 0.9869], ["Hf", 0.0383, 0.7487, 0.8084], ["O", 0.4011, 0.3933, 0.9879], ["O", 0.884, 0.8821, 0.9806], ["Sn", 0.8416, 0.1921, 0.7303], ["O", 0.9842, 0.1106, 0.6339], ["O", 0.9999, 0.4844, 0.9027], ["O", 0.3773, 0.9225, 0.627], ["Hf", 0.5536, 0.758, 0.8968], ["O", 0.7136, 0.0097, 0.948], ["Hf", 0.8343, 0.8725, 0.7489], ["O", 0.6651, 0.2116, 0.4789], ["O", 0.3399, 0.2303, 0.9301], ["Sn", 0.3715, 0.5941, 0.8401], ["O", 0.3613, 0.5401, 0.5647], ["Sn", 0.3404, 0.5339, 0.7391], ["Sn", 0.3636, 0.9546, 0.558], ["Hf", 0.6949, 0.6233, 0.8087], ["O", 0.2139, 0.3922, 0.7289], ["O", 0.3241, 0.6676, 0.7834], ["O", 0.2099, 0.0257, 0.9549], ["O", 0.4365, 0.3019, 0.546], ["Sn", 0.1403, 0.9703, 0.7228], ["O", 0.2043, 0.5656, 0.8653], ["Hf", 0.482, 0.8497, 0.7535], ["O", 0.6508, 0.5539, 0.7481], ["O", 0.4948, 0.9405, 0.8936], ["O", 0.4766, 0.029, 0.5], ["O", 0.0861, 0.8875, 0.666], ["Hf", 0.3456, 0.2412, 0.7169], ["O", 0.1853, 0.8435, 0.8252], ["Hf", 0.9397, 0.6188, 0.5361], ["O", 0.2233, 0.303, 0.4991], ["O", 0.2442, 0.6294, 0.6927], ["O", 0.1452, 0.0643, 0.7765], ["O", 0.7325, 0.7432, 0.8789], ["O", 0.7273, 0.5268, 0.9446], ["O", 0.6662, 0.9554, 0.7595], ["O", 0.6001, 0.5959, 0.4584], ["O", 0.0575, 0.7685, 0.5431], ["Hf", 0.1706, 0.1589, 0.9139], ["O", 0.8417, 0.7182, 0.7878], ["Hf", 0.6323, 0.0976, 0.8015], ["O", 0.1249, 0.5226, 0.5568], ["O", 0.5473, 0.5929, 0.8603], ["Hf", 0.8046, 0.1756, 0.6204], ["O", 0.1841, 0.0092, 0.5698], ["O", 0.8592, 0.3608, 0.4537], ["O", 0.8008, 0.512, 0.8454], ["Hf", 0.8417, 0.5952, 0.8996], ["O", 0.2825, 0.0907, 0.8614], ["O", 0.0592, 0.5525, 0.7928], ["Sn", 0.8672, 0.9293, 0.8852], ["O", 0.7059, 0.23, 0.5722], ["O", 0.8235, 0.1393, 0.7929], ["Hf", 0.0037, 0.1087, 0.8121], ["Hf", 0.0499, 0.9473, 0.5147], ["O", 0.9309, 0.9846, 0.5631], ["O", 0.7122, 0.5096, 0.6658], ["Hf", 0.0189, 0.4228, 0.746], ["Sn", 0.5919, 0.0934, 0.9077], ["O", 0.4638, 0.6752, 0.7168], ["O", 0.5158, 0.6798, 0.6343], ["O", 0.9389, 0.3359, 0.6266], ["O", 0.4586, 0.403, 0.7138], ["O", 0.4721, 0.1557, 0.6822], ["O", 0.2148, 0.7301, 0.6205], ["O", 0.1138, 0.8092, 0.9439], ["O", 0.9866, 0.7043, 0.8695], ["O", 0.5404, 0.7192, 0.9578], ["O", 0.2082, 0.1331, 0.6882], ["O", 0.1979, 0.3097, 0.8658], ["Hf", 0.2277, 0.6739, 0.554], ["Sn", 0.0915, 0.2491, 0.6529], ["O", 0.7974, 0.6908, 0.4989], ["O", 0.2337, 0.9061, 0.5005], ["O", 0.7117, 0.0407, 0.8595], ["O", 0.3985, 0.7762, 0.5532], ["O", 0.955, 0.6592, 0.959], ["Sn", 0.8798, 0.5083, 0.6351], ["Hf", 0.5316, 0.019, 0.6476], ["O", 0.8747, 0.3682, 0.9842], ["O", 0.5016, 0.0633, 0.581], ["O", 0.3751, 0.4294, 0.8096]]}, "structure_after_r2scan": {"lattice_angstrom": [[10.88, 0.0, 0.0], [0.0, 10.88, 0.0], [0.0, 0.0, 30.652]], "sites_fractional": [["Si", 0.9953, 0.0141, 0.4339], ["Si", 0.2875, 0.3123, 0.4527], ["Si", 0.9628, 0.4737, 0.4435], ["Si", 0.2511, 0.828, 0.4631], ["Si", 0.4769, 0.9849, 0.4499], ["Si", 0.7524, 0.2738, 0.4409], ["Si", 0.502, 0.5099, 0.4355], ["Si", 0.724, 0.6951, 0.4545], ["Si", 0.1274, 0.3807, 0.4049], ["Si", 0.374, 0.1385, 0.408], ["Si", 0.1329, 0.8775, 0.3987], ["Si", 0.381, 0.6272, 0.3911], ["Si", 0.6237, 0.3804, 0.3927], ["Si", 0.8605, 0.1335, 0.3951], ["Si", 0.6343, 0.8721, 0.411], ["Si", 0.8648, 0.6208, 0.4007], ["Si", 0.0052, 0.2536, 0.3564], ["Si", 0.2564, 0.0089, 0.3571], ["Si", 0.9987, 0.7478, 0.3576], ["Si", 0.2438, 0.5003, 0.3552], ["Si", 0.4959, 0.2463, 0.3556], ["Si", 0.7438, 0.993, 0.3565], ["Si", 0.5098, 0.7627, 0.3568], ["Si", 0.7516, 0.5036, 0.3522], ["Si", 0.125, 0.125, 0.3106], ["Si", 0.375, 0.375, 0.3106], ["Si", 0.125, 0.625, 0.3106], ["Si", 0.375, 0.875, 0.3106], ["Si", 0.625, 0.125, 0.3106], ["Si", 0.875, 0.375, 0.3106], ["Si", 0.625, 0.625, 0.3106], ["Si", 0.875, 0.875, 0.3106], ["Si", 0.0, 0.0, 0.2662], ["Si", 0.25, 0.25, 0.2662], ["Si", 0.0, 0.5, 0.2662], ["Si", 0.25, 0.75, 0.2662], ["Si", 0.5, 0.0, 0.2662], ["Si", 0.75, 0.25, 0.2662], ["Si", 0.5, 0.5, 0.2662], ["Si", 0.75, 0.75, 0.2662], ["Si", 0.125, 0.375, 0.2218], ["Si", 0.375, 0.125, 0.2218], ["Si", 0.125, 0.875, 0.2218], ["Si", 0.375, 0.625, 0.2218], ["Si", 0.625, 0.375, 0.2218], ["Si", 0.875, 0.125, 0.2218], ["Si", 0.625, 0.875, 0.2218], ["Si", 0.875, 0.625, 0.2218], ["Si", 0.0, 0.25, 0.1775], ["Si", 0.25, 0.0, 0.1775], ["Si", 0.0, 0.75, 0.1775], ["Si", 0.25, 0.5, 0.1775], ["Si", 0.5, 0.25, 0.1775], ["Si", 0.75, 0.0, 0.1775], ["Si", 0.5, 0.75, 0.1775], ["Si", 0.75, 0.5, 0.1775], ["Si", 0.125, 0.125, 0.1331], ["Si", 0.375, 0.375, 0.1331], ["Si", 0.125, 0.625, 0.1331], ["Si", 0.375, 0.875, 0.1331], ["Si", 0.625, 0.125, 0.1331], ["Si", 0.875, 0.375, 0.1331], ["Si", 0.625, 0.625, 0.1331], ["Si", 0.875, 0.875, 0.1331], ["Si", 0.0022, 0.9959, 0.0869], ["Si", 0.2505, 0.246, 0.087], ["Si", 0.0027, 0.4968, 0.0886], ["Si", 0.2489, 0.7458, 0.0891], ["Si", 0.5013, 0.006, 0.086], ["Si", 0.7556, 0.2448, 0.0884], ["Si", 0.5021, 0.5019, 0.0902], ["Si", 0.7468, 0.7486, 0.0891], ["Si", 0.1303, 0.3757, 0.0428], ["Si", 0.3687, 0.1222, 0.0385], ["Si", 0.1174, 0.856, 0.0431], ["Si", 0.3783, 0.6236, 0.0465], ["Si", 0.6668, 0.4142, 0.0532], ["Si", 0.8791, 0.1219, 0.0411], ["Si", 0.6302, 0.8766, 0.0437], ["Si", 0.8284, 0.5769, 0.0531], ["Si", 0.9846, 0.2717, 0.9992], ["Si", 0.2647, 0.962, 0.0011], ["Si", 0.008, 0.7804, 0.9804], ["Si", 0.287, 0.4771, 0.0018], ["Si", 0.4192, 0.2417, 0.9733], ["Si", 0.7792, 0.9701, 0.9977], ["Si", 0.4816, 0.7682, 0.0042], ["Si", 0.7696, 0.4697, 0.9907], ["Sn", 0.0565, 0.9303, 0.6066], ["O", 0.842, 0.3592, 0.7359], ["O", 0.374, 0.7225, 0.882], ["O", 0.4048, 0.413, 0.4592], ["O", 0.3945, 0.8567, 0.4508], ["O", 0.9309, 0.9076, 0.8092], ["O", 0.3105, 0.8724, 0.7144], ["O", 0.532, 0.1676, 0.8543], ["O", 0.0713, 0.7707, 0.7377], ["O", 0.7518, 0.2127, 0.6747], ["O", 0.0277, 0.289, 0.7982], ["O", 0.8395, 0.5163, 0.5701], ["Hf", 0.3602, 0.2282, 0.8387], ["O", 0.5374, 0.8916, 0.6869], ["O", 0.0344, 0.2455, 0.7085], ["Hf", 0.6569, 0.3562, 0.7132], ["Sn", 0.5387, 0.649, 0.5646], ["Hf", 0.1209, 0.6271, 0.918], ["O", 0.7105, 0.0136, 0.6253], ["Hf", 0.3269, 0.8952, 0.855], ["O", 0.0668, 0.1146, 0.4666], ["O", 0.9256, 0.9972, 0.727], ["O", 0.4281, 0.921, 0.8046], ["O", 0.9711, 0.6568, 0.622], ["O", 0.6364, 0.7606, 0.7737], ["Hf", 0.5676, 0.206, 0.535], ["O", 0.6252, 0.2598, 0.7651], ["Hf", 0.6476, 0.6527, 0.688], ["O", 0.372, 0.1823, 0.7766], ["O", 0.0456, 0.2222, 0.9547], ["O", 0.95, 0.9176, 0.4729], ["O", 0.0053, 0.5173, 0.6892], ["Hf", 0.0756, 0.4173, 0.8466], ["Hf", 0.2779, 0.3959, 0.5577], ["O", 0.5536, 0.2008, 0.9534], ["O", 0.2268, 0.7023, 0.489], ["Hf", 0.3784, 0.7768, 0.6592], ["O", 0.9964, 0.5455, 0.4878], ["O", 0.7816, 0.7658, 0.6986], ["O", 0.2265, 0.3126, 0.6126], ["Hf", 0.0882, 0.6838, 0.6732], ["O", 0.2296, 0.5396, 0.9583], ["O", 0.0252, 0.0851, 0.8716], ["O", 0.377, 0.8667, 0.9875], ["Hf", 0.0383, 0.7292, 0.8061], ["O", 0.404, 0.3851, 0.9898], ["O", 0.8893, 0.8725, 0.9832], ["Sn", 0.8695, 0.1717, 0.7218], ["O", 0.9961, 0.0844, 0.6409], ["O", 0.0017, 0.4713, 0.9019], ["O", 0.3909, 0.9331, 0.6241], ["Hf", 0.5611, 0.7459, 0.8997], ["O", 0.723, 0.0036, 0.9496], ["Hf", 0.8052, 0.8577, 0.7545], ["O", 0.6669, 0.22, 0.4793], ["O", 0.325, 0.2309, 0.9326], ["Sn", 0.3758, 0.5724, 0.8418], ["O", 0.3653, 0.5611, 0.5668], ["Sn", 0.3498, 0.5353, 0.7302], ["Sn", 0.3656, 0.9722, 0.5571], ["Hf", 0.7023, 0.5999, 0.8021], ["O", 0.2259, 0.3896, 0.7306], ["O", 0.3356, 0.6336, 0.7832], ["O", 0.2093, 0.0161, 0.9561], ["O", 0.4507, 0.3323, 0.5488], ["Sn", 0.1404, 0.9497, 0.721], ["O", 0.2038, 0.5463, 0.8633], ["Hf", 0.4919, 0.8547, 0.75], ["O", 0.6569, 0.5285, 0.7434], ["O", 0.5075, 0.9217, 0.8954], ["O", 0.4797, 0.0377, 0.5017], ["O", 0.0656, 0.8724, 0.6664], ["Hf", 0.3505, 0.2373, 0.7177], ["O", 0.1804, 0.821, 0.8299], ["Hf", 0.9378, 0.6341, 0.5387], ["O", 0.2342, 0.3052, 0.5025], ["O", 0.2609, 0.6218, 0.6827], ["O", 0.1487, 0.044, 0.7744], ["O", 0.739, 0.7373, 0.8839], ["O", 0.7294, 0.5172, 0.943], ["O", 0.6524, 0.9818, 0.7603], ["O", 0.6026, 0.5985, 0.462], ["O", 0.0503, 0.8063, 0.5543], ["Hf", 0.1653, 0.1469, 0.915], ["O", 0.8545, 0.6967, 0.7851], ["Hf", 0.655, 0.1187, 0.8034], ["O", 0.1323, 0.5376, 0.5583], ["O", 0.5578, 0.615, 0.8467], ["Hf", 0.8242, 0.1444, 0.61], ["O", 0.1874, 0.0267, 0.5744], ["O", 0.862, 0.3662, 0.4571], ["O", 0.8042, 0.5012, 0.8431], ["Hf", 0.8452, 0.5851, 0.8985], ["O", 0.2852, 0.0673, 0.8665], ["O", 0.0587, 0.5352, 0.7916], ["Sn", 0.8798, 0.9225, 0.8852], ["O", 0.712, 0.2308, 0.572], ["O", 0.8334, 0.1429, 0.7874], ["Hf", 0.0065, 0.093, 0.8091], ["Hf", 0.0558, 0.0012, 0.5165], ["O", 0.9327, 0.0322, 0.5658], ["O", 0.7257, 0.4974, 0.6623], ["Hf", 0.0268, 0.4083, 0.7439], ["Sn", 0.6011, 0.0783, 0.9087], ["O", 0.4728, 0.6814, 0.7146], ["O", 0.5323, 0.6843, 0.6339], ["O", 0.9477, 0.3142, 0.624], ["O", 0.4626, 0.402, 0.7096], ["O", 0.4966, 0.1752, 0.6844], ["O", 0.217, 0.7554, 0.6199], ["O", 0.1179, 0.7968, 0.9436], ["O", 0.9895, 0.69, 0.8681], ["O", 0.5448, 0.7077, 0.9608], ["O", 0.2276, 0.1222, 0.6864], ["O", 0.1911, 0.2861, 0.8635], ["Hf", 0.2304, 0.6895, 0.5555], ["Sn", 0.1065, 0.2267, 0.6482], ["O", 0.7963, 0.7032, 0.5013], ["O", 0.23, 0.9368, 0.5011], ["O", 0.7327, 0.048, 0.8618], ["O", 0.3997, 0.793, 0.5522], ["O", 0.9586, 0.6489, 0.9579], ["Sn", 0.8917, 0.4893, 0.6315], ["Hf", 0.5398, 0.0365, 0.6452], ["O", 0.8755, 0.366, 0.9842], ["O", 0.4893, 0.0933, 0.5815], ["O", 0.4065, 0.4003, 0.8296]]}, "definitions": "The barrier for holes is the channel's valence edge less the insulator's, and that for electrons is the insulator's conduction edge less the channel's. By our own rule, the glass's valence edge passes over one filled level for every 20 anions, which in oxides usually puts it 0.2 to 0.7 eV under the highest, and with nitrogen can put it further. Its conduction edge passes over up to as many empty levels that are spread over fewer than ten atoms.", "run_times": ["r²SCAN and HSE06 on the channel's crystal in our DFT code (8 atoms): 26 s on 16 vCPUs (Intel Xeon).", "melt, quench and vibrations of the glass with PET-MAD, 6 runs (102 atoms): 1,607 to 2,035 s each on 4 vCPUs (AMD EPYC).", "r²SCAN relaxation of the glass in our DFT code, 6 runs (102 atoms): 215 to 489 s each on 16 vCPUs (AMD EPYC, Intel Xeon).", "levels of the glass in our DFT code, once with HSE06 and twice with dielectric-dependent PBE0, 6 runs (102 atoms): 404 to 1,233 s each on 16 vCPUs (AMD EPYC, Intel Xeon).", "melt and quench of the insulator on the channel with PET-MAD, 10 runs (215 atoms): 944 to 1,228 s each on 16 vCPUs (AMD EPYC).", "r²SCAN relaxation of the stack in our DFT code, 10 runs (215 atoms): 162 to 614 s each on 16 vCPUs (AMD EPYC, Intel Xeon)."]}